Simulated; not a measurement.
{"step": "(EtCp)* → cyclo[C(CH2CH2)CHCHCHCH]* + H*", "abbreviations": {"EtCp": "ethylcyclopentadienyl, C7H9"}, "face": "Ru(10-11)", "about": "Part of a network of reactions for the thermal atomic layer deposition of Ru on itself. The slab was cut from the crystal at rev-vdW-DF2's lattice (a = 2.711, c = 4.276 Å), and is 6.5 Å thick, with its lowest 50% of atoms held. In rev-vdW-DF2 its surface energy is 10% above that of the lowest face that was tried, (0001). In rev-vdW-DF2's tests of this slab with Cl, CO and an adatom, a finer k-mesh than the energies' moved an energy of adsorption by up to 0.02 eV (1.0%), a wider cell (where the site was the same) by 0.008 eV (0.4%), and more held layers by 0.09 eV (4.8%), where the percentages are of those energies' mean size.", "method": "Plane-wave PAW DFT in our DFT code. rev-vdW-DF2 made the structures and vibrations, from starts that learned potentials proposed, and r²SCAN+rVV10, optB88-vdW and RPBE are single points on those structures. optB88-vdW is close kin to rev-vdW-DF2, so their agreement shows little, and RPBE has no dispersion, so it binds large fragments too weakly. A star marks what is adsorbed. Each fragment is alone in its cell on a clean face, where a film that grows is crowded and rough. Energies are electronic, with no zero-point energy unless they say so. The slab is Ru56, with its lowest 28 atoms held, in a cell of 0.93 nm² by 22.5 Å, with a dipole correction. Its k-mesh is 2×2 shifted for structures and 3×3 for energies, which are extrapolated from a Gaussian smearing of 0.2 eV. Each energy had a search for lower electronic states. rev-vdW-DF2's also tested for a magnet, and the other methods have spin only where it found one. Wavenumbers are with the slab held still, so by the reduced mass the stretch of a bond to one of its atoms is too low, by up to about half where that atom is much the lighter. Reactants and products are each at their lowest found, and apart, from runs that aren't among those timed here. Atoms count as bonded within 1.22 times the sum of their covalent radii plus 0.1 Å, and hollows of different stacking aren't told apart.", "search": "The learned potential PET-MAD began 18 scans and 40 guesses with the bonds half made, and refined the lowest, which it also tried at 24 other places. Another learned potential climbed from 32 copies of the lowest tops. DFT tried 3 of the lowest paths, and a lower one may exist. Moves between sites and conformers are taken to be faster than the step. One calculator jumped between all these structures, which is the likely cause of any warning on its trajectory's energy.", "known_errors": ["Against 15 barriers of small molecules on Ru, Rh, Ir and NiAl, derived from measurements (three are those of functionals that match molecular beams, one of them RPBE), the mean absolute error was 0.41 eV (46% of the mean size) in rev-vdW-DF2, 0.50 (55%) in r²SCAN+rVV10, 0.35 (39%) in optB88-vdW and 0.16 (18%) in RPBE. On average rev-vdW-DF2 put the 7 from the gas 0.56 eV (77%) too low, the 5 splittings on the surface 0.29 eV (31%) too low and the 3 recombinations 0.28 eV (22%) too high. In rev-vdW-DF2, 29 differences between them of over 0.2 eV (0.87 on average) were 58% off, and 86% had the right sign. So rev-vdW-DF2 missed our pass mark (0.2 eV and 25%, with differences under 50% off and 85% right in sign). RPBE met it. Trends between faces are barely tested. No measured case had a halogen, a precursor or a large ligand, or was on Mo or a silicide.", "A random 162 steps were searched again on PET-MAD alone, about three times as hard and from another seed. In rev-vdW-DF2 its top was over 0.1 eV lower (about 14% of a typical barrier) in 24, and that much higher in 11. Only 10 of the lower ones were converged saddles that lead to the products, and those were at most 0.5 eV lower.", "As a test of the program alone, VASP made r²SCAN+rVV10 single points on the same structures for 1099 steps of smaller fragments without spin. Its barriers differed from our DFT code's by a mean 0.004 eV (0.6% of their mean size), and by at most 0.03."], "outcome": "The top is a saddle that was converged on DFT's forces, with a negative curvature along its mode. DFT relaxations from its two sides gave the structures before and after it. Those could stop at 0.05 eV/Å, so either may be a shelf and no true minimum.", "top_above_the_reactants_eV": {"rev-vdW-DF2": 0.46, "r²SCAN+rVV10": 0.47, "optB88-vdW": 0.55, "RPBE": 0.64, "range": "0.18 eV, 34% of their mean size (0.09 eV without RPBE)"}, "reaction_energy_eV": {"rev-vdW-DF2": -0.31, "r²SCAN+rVV10": -0.39, "optB88-vdW": -0.23, "RPBE": -0.12, "range": "0.27 eV, 103% of their mean size (0.16 eV without RPBE)", "signs": "agree"}, "rates": {"about": "By transition-state theory, at kT/h over the highest in free energy of the top and the two sides, with no tunnelling, diffusion or count of equivalent paths. Where two fragments meet, a constant is per site, and is to be multiplied by both coverages. The adsorbate's atoms vibrate harmonically on a rigid slab, with imaginary modes and those under 50 cm⁻¹ raised to that, which understates the entropy of what is loosely bound.", "°C": [200, 300, 400], "forward": {"rev-vdW-DF2_zero_point_change_to_the_top_eV": -0.15, "rev-vdW-DF2_prefactor_over_the_top_at_300_°C_per_s": "2.3e+12", "log10_rate_constant_per_s": {"rev-vdW-DF2": [9.1, 9.7, 10.1], "r²SCAN+rVV10": [9.0, 9.6, 10.1], "optB88-vdW": [8.1, 8.9, 9.5], "RPBE": [7.1, 8.1, 8.7], "range": [2.0, 1.6, 1.4], "range_without_RPBE": [1.0, 0.8, 0.6]}}, "backward": {"rev-vdW-DF2_zero_point_change_to_the_top_eV": -0.04, "rev-vdW-DF2_prefactor_over_the_top_at_300_°C_per_s": "7.4e+12", "log10_rate_constant_per_s": {"rev-vdW-DF2": [5.0, 6.4, 7.4], "r²SCAN+rVV10": [4.1, 5.7, 6.8], "optB88-vdW": [4.9, 6.4, 7.4], "RPBE": [5.1, 6.5, 7.5], "range": [1.0, 0.8, 0.7], "range_without_RPBE": [0.9, 0.7, 0.6]}}}, "in_rev-vdW-DF2": {"apart": {"(EtCp)*": "C to 1 Ru (×3); C to 2 Ru (×2)", "cyclo[C(CH2CH2)CHCHCHCH]*": "C to 2 Ru (×3); H to 1 Ru; C to 1 Ru (×3)", "H*": "H to 3 Ru"}, "along_the_path": {"before": {"eV_against_the_top_on_the_structures_mesh": -0.47, "parting_C1–H4_Å": 1.13, "bonded": "C to 1 Ru (×3); C to 2 Ru (×2)"}, "top": {"eV_against_the_top_on_the_structures_mesh": 0.0, "parting_C1–H4_Å": 1.56, "bonded": "C to 1 Ru (×4); H to 2 Ru; C to 2 Ru (×2)"}, "after": {"eV_against_the_top_on_the_structures_mesh": -0.52, "parting_C1–H4_Å": 2.67, "bonded": "C to 1 Ru (×4); H to 2 Ru; C to 2 Ru (×2)"}}, "at_the_top": {"bonds_to_the_slab_Å": {"C1–Ru(s)": [2.27], "H4–Ru(s)": [1.71, 1.99], "C8–Ru(s)": [2.16], "C9–Ru(s)": [2.19], "C11–Ru(s)": [2.15], "C13–Ru(s)": [2.29, 2.35], "C15–Ru(s)": [2.28, 2.38]}, "own_bonds_Å": {"C1–C5": 1.52, "C5–C8": 1.51, "C8–C9": 1.49, "C9–C11": 1.48, "C11–C13": 1.47, "C8–C15": 1.47, "C13–C15": 1.49}, "bader_charge_e": -0.71, "bader_charges_e": {"C1": -0.16, "C5": 0.06, "C8": -0.1, "C9": -0.15, "C11": -0.13, "C13": -0.19, "C15": -0.2}, "work_function_eV": {"clean": 5.2, "with_it": 4.13}, "d_band_centre_of_the_bonded_atoms_when_clean_eV": -1.38, "largest_move_of_a_slab_atom_Å": 0.12, "wavenumbers_cm-1": "795i 116 144 161 244 264 305 340 346 380 390 461 516 536 615 714 737 743 754 775 835 874 884 903 922 973 994 1022 1092 1122 1144 1180 1219 1224 1259 1295 1333 1394 1400 1670 2786 2802 2833 2867 2956 2971 2994 3057", "structure_Å": "C1 0.00 0.00 2.34; H2 0.30 -0.83 2.99; H3 0.74 0.80 2.48; H4 0.17 -1.14 1.28; C5 -1.43 0.42 2.63; H6 -2.13 -0.40 2.38; H7 -1.54 0.61 3.73; C8 -1.82 1.67 1.89; C9 -0.97 2.89 1.97; H10 -0.15 2.92 2.70; C11 -1.87 4.05 1.86; H12 -1.66 5.00 2.36; C13 -3.24 3.58 1.63; H14 -4.09 4.13 2.11; C15 -3.21 2.09 1.65; H16 -4.03 1.52 2.14; Ru(s) 0.16 0.07 0.08; Ru(s) 0.06 -2.65 -0.01; Ru(s) -2.11 1.45 -0.24; Ru(s) 0.14 2.85 0.08; Ru(s) -2.13 4.22 -0.27; Ru(s) -4.83 4.19 0.01; Ru(s) -4.82 1.45 0.03"}}, "run_times": ["a search for a fragment's poses with the learned potential PET-MAD (72 atoms): 468 s on 16 vCPUs (Intel Xeon).", "a search for a step's saddles with the learned potential PET-MAD (72 atoms): 988 s on 16 vCPUs (Intel Xeon).", "rev-vdW-DF2 search for a saddle and its ends in our DFT code, with the learned potential PET-MAD choosing the steps (72 atoms): 574 s on 16 vCPUs (AMD EPYC).", "rev-vdW-DF2 relaxation of a slab in our DFT code (56 atoms): 27 s on 16 vCPUs (AMD EPYC).", "rev-vdW-DF2 single point on a slab in our DFT code, with a search for lower electronic states, 3 runs (56 to 72 atoms): 19 to 306 s each on 16 vCPUs (AMD EPYC, Intel Xeon).", "r²SCAN+rVV10 single point on a slab in our DFT code, with a search for lower electronic states, 2 runs (56 to 72 atoms): 106 to 134 s each on 16 vCPUs (AMD EPYC).", "optB88-vdW single point on a slab in our DFT code, with a search for lower electronic states, 2 runs (56 to 72 atoms): 45 to 107 s each on 16 vCPUs (AMD EPYC, Intel Xeon).", "RPBE single point on a slab in our DFT code, with a search for lower electronic states, 2 runs (56 to 72 atoms): 65 to 74 s each on 16 vCPUs (Intel Xeon).", "searches for saddles and their ends with a learned potential, and not DFT (72 atoms): 11 s on one shared H100.", "rev-vdW-DF2 force constants of an adsorbate by finite differences in our DFT code, 3 runs (72 atoms): 388 to 1,412 s each on 16 vCPUs (AMD EPYC, Intel Xeon)."]}